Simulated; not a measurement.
{"formula": "BeTe", "space_group": "F-43m", "property": "the elastic constants, and the bulk, shear and Young's moduli", "method": {"name": "small strains, starting from the crystal as relaxed in r²SCAN+D3", "program": "our DFT code", "run_in": "r²SCAN+D3", "as_run": ["Our DFT code strained the relaxed crystal, in r²SCAN+D3."], "in_general": "The cell is strained slightly along each independent direction, its atoms are relaxed, and the elastic constants are read from the stresses, in the ground state's own method and magnetic order. The moduli are Hill's means for a dense polycrystal at 0 K. They say how a perfect crystal gives at first, and nothing of when it yields or breaks. Our DFT code, VASP or ABINIT gives the forces and stresses, and our own scripts fit the constants to them. Outside our DFT code they also relax the atoms, and they correct VASP's stress for its cutoff."}, "notes": ["Our DFT code strained the relaxed crystal, in r²SCAN+D3."], "structure": {"cell": {"a": 5.623}, "sites": [["Be", "4a", 0, 0, 0], ["Te", "4c", 0.25, 0.25, 0.25]], "relaxed_in": "r²SCAN+D3", "starting_structure": "a calculated one from the Materials Project"}, "values": {"bulk_modulus_in_GPa": 61, "shear_modulus_in_GPa": 44, "Young's_modulus_in_GPa": 106}, "notes_on_the_results": {"notes": ["Elastic constants in GPa (atoms relaxed under strains of about 1%): C₁₁ = 104, C₁₂ = 39.9, C₄₄ = 54.1.", "A polycrystal, by Hill's mean: bulk modulus 61.3 GPa, shear modulus 43.8 GPa, Young's modulus 106 GPa, Poisson's ratio 0.21."]}, "run_times": {"this_calculation": ["Our DFT code, r²SCAN+D3 relaxation in a fixed cell for the elastic constants, 2 runs (2 atoms, 432 k-points, 3 steps): 9 s each on 4 vCPUs (Intel Xeon)."]}}